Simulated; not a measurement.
{"material": "amorphous Sn₆₄Ga₃₆ oxide", "family": "amorphous oxide semiconductors", "design": {"base": "Sn", "second": "Ga", "second_percent": 36, "third": null, "third_percent": 0, "fourth": null, "fourth_percent": 0}, "nominal_atomic_percent": {"Ga": 12.77, "O": 64.54, "Sn": 22.7}, "method": "One cell of this glass, which learned potentials quenched from the melt and DFT then relaxed. One cell's values scatter about the glass's. Springs kept the hot anions from pairing. So fast a quench leaves more disorder than a real glass has, and the composition may really crystallise or unmix. VASP then calculated the cells in r²SCAN+rVV10 at one k-point, without spin. A cell counts as relaxed if no force is over 0.15 eV/Å. A learned potential proposes how the ions follow a strain or a field, and directions in which it slides are pinned. That can leave one cell's modulus a fifth too high. The moduli are Voigt's averages, an upper bound. Neighbours are counted within 1.32 times the cation's usual distance to its three nearest anions, and their means are over the cations. The mean bond length averages each kind of bond's median. The formation energy is from the elements' crystals and molecules, whose runs had their own cutoff and k-meshes, with no correction. The electrons' responses are plain r²SCAN's. The spectrum is of independent electrons on a finer mesh, with the empty bands raised by HSE06's shift. Tauc's line is fitted where α is 30,000 to 200,000 per cm, and no gap is given where it ends well below the cells' lowest transitions. The index is at 633 nm, from ε∞ in a finite field, with that spectrum's dispersion.", "check_against_measurements": {"summary": "Against measurements on dense films and bulk glasses of oxides and oxynitrides, this method's mean error, and its root-mean-square error in a change, were: density 1% low and 5% (45 cases); Young's modulus 18% low and 21% (29 cases); index 1% high and 3% (34 cases); dielectric constant κ 3% low and 37% (76 cases); Tauc gap 13% low and 23% (31 cases, and 1 with no value). Over amorphous materials of all sorts, they were 1% high and 2% for 50 bond lengths, and 1% high and 13% for 53 coordination numbers. No formation energy or thermal conductivity was compared.", "properties": {"density": {"bar": "met", "least_change_taken_as_resolved": "12%"}, "Young's modulus": {"bar": "missed, with an error in a change of 21% (23% among films), against a bar of 11% and 64% for predicting no change", "least_change_taken_as_resolved": "26%"}, "refractive index": {"bar": "missed, with an error in a change of 4.1% among films, against a bar of 3.5% and 19% for predicting no change", "least_change_taken_as_resolved": "7%"}, "dielectric constant κ": {"bar": "missed, with an error in a change of 37% (45% among films), against a bar of 15% and 90% for predicting no change", "least_change_taken_as_resolved": "57%"}, "mean bond length": {"bar": "missed, with an error in a change of 2.7% among films, against a bar of 2% and 22% for predicting no change", "least_change_taken_as_resolved": "4%"}, "mean coordination number": {"bar": "missed, with an error in a change of 13% (15% among films), against a bar of 10% and 69% for predicting no change", "least_change_taken_as_resolved": "17%"}}}, "atoms_in_the_cell": {"Ga": 14, "O": 67, "Sn": 23}, "density_g_per_cm3": 6.225, "youngs_modulus_gpa": 126.427, "mean_coordination": 5.432, "mean_bond_length_angstrom": 2.014, "formation_energy_ev_per_atom": -1.807, "bulk_modulus_gpa": 113.459, "shear_modulus_gpa": 48.097, "failures": [], "structure_from_the_learned_potential": {"cubic_cell_side_angstrom": 10.85, "positions_angstrom": {"Ga": [[2.081, 8.478, 5.402], [2.917, 7.344, 8.329], [10.847, 3.889, 1.358], [3.848, 6.718, 3.66], [5.495, 8.557, 9.542], [1.201, 2.207, 7.521], [8.051, 10.524, 6.789], [2.739, 3.894, 3.023], [2.58, 10.094, 1.86], [10.519, 0.498, 1.302], [5.353, 2.862, 3.031], [8.159, 8.223, 4.864], [1.412, 6.854, 1.801], [7.67, 6.51, 8.858]], "O": [[0.983, 7.025, 8.801], [9.034, 0.601, 5.442], [4.815, 8.175, 2.891], [9.733, 8.657, 3.962], [5.161, 10.345, 9.127], [0.84, 10.634, 10.794], [6.373, 5.704, 7.796], [4.733, 8.08, 7.93], [6.439, 4.306, 2.259], [10.189, 4.18, 9.485], [2.293, 8.425, 1.14], [4.008, 3.422, 1.7], [2.263, 8.822, 7.222], [9.294, 0.692, 2.773], [8.758, 3.436, 4.298], [8.242, 8.549, 0.744], [2.952, 8.951, 9.522], [1.692, 4.044, 7.779], [2.455, 0.966, 8.415], [6.208, 3.528, 4.661], [0.993, 5.263, 0.606], [1.764, 7.376, 3.76], [7.319, 8.402, 8.982], [3.613, 10.499, 3.369], [10.538, 6.226, 2.565], [3.915, 8.061, 5.169], [8.294, 0.346, 8.478], [3.41, 6.178, 6.908], [7.598, 2.781, 7.088], [5.63, 6.095, 4.57], [6.472, 8.395, 5.633], [10.276, 9.137, 9.106], [4.714, 3.65, 6.85], [3.643, 2.395, 3.836], [3.309, 0.597, 0.573], [0.623, 1.498, 4.185], [0.497, 7.598, 6.016], [0.9, 3.822, 2.996], [0.821, 10.423, 2.477], [6.166, 10.242, 0.764], [9.075, 4.404, 1.424], [7.676, 3.23, 9.508], [0.395, 2.152, 0.877], [6.418, 1.338, 3.418], [2.442, 3.434, 10.274], [8.899, 8.906, 6.542], [0.485, 4.971, 5.414], [3.133, 5.858, 1.99], [6.553, 1.998, 0.886], [3.963, 10.749, 5.941], [3.207, 5.026, 4.418], [8.635, 6.366, 4.908], [7.003, 9.558, 3.252], [6.531, 0.225, 5.863], [5.378, 7.503, 0.125], [10.377, 2.586, 6.684], [5.582, 4.514, 10.263], [3.014, 5.963, 9.702], [2.177, 2.442, 5.955], [7.88, 5.928, 10.592], [8.856, 0.348, 0.365], [9.169, 6.279, 7.92], [10.8, 7.634, 0.58], [1.339, 10.172, 5.169], [0.137, 1.683, 8.968], [4.935, 2.122, 9.14], [7.581, 6.74, 2.512]], "Sn": [[1.765, 1.537, 10.304], [8.526, 9.762, 9.896], [10.706, 3.229, 4.773], [10.44, 10.565, 4.186], [5.185, 0.918, 10.619], [3.81, 4.813, 0.264], [5.997, 3.579, 8.292], [2.614, 0.905, 4.695], [5.231, 9.658, 4.523], [7.476, 0.411, 1.983], [3.542, 10.221, 7.879], [6.379, 8.222, 1.673], [10.268, 7.81, 7.615], [2.992, 4.326, 6.28], [10.697, 6.6, 4.462], [7.422, 1.996, 5.181], [7.298, 4.017, 0.46], [5.305, 6.841, 6.411], [9.128, 6.675, 1.159], [7.316, 5.105, 3.92], [9.28, 2.695, 8.409], [1.13, 8.73, 10.283], [1.142, 4.981, 9.451]]}}, "structure_relaxed_by_dft": {"cubic_cell_side_angstrom": 10.842, "positions_angstrom": {"Ga": [[2.085, 8.473, 5.406], [2.919, 7.335, 8.323], [10.827, 3.885, 1.348], [3.838, 6.72, 3.654], [5.476, 8.552, 9.547], [1.195, 2.2, 7.516], [8.035, 10.506, 6.781], [2.741, 3.904, 2.991], [2.594, 10.081, 1.864], [10.516, 0.489, 1.307], [5.34, 2.86, 3.027], [8.143, 8.22, 4.824], [1.407, 6.853, 1.801], [7.661, 6.51, 8.854]], "O": [[0.975, 7.026, 8.804], [9.021, 0.602, 5.434], [4.801, 8.178, 2.882], [9.747, 8.647, 3.952], [5.173, 10.354, 9.131], [0.847, 10.621, 10.788], [6.367, 5.7, 7.785], [4.734, 8.084, 7.916], [6.419, 4.315, 2.251], [10.18, 4.144, 9.476], [2.314, 8.408, 1.135], [4.015, 3.391, 1.666], [2.248, 8.832, 7.237], [9.285, 0.692, 2.778], [8.747, 3.439, 4.29], [8.228, 8.55, 0.742], [2.978, 8.946, 9.53], [1.696, 4.038, 7.78], [2.461, 0.967, 8.42], [6.195, 3.527, 4.66], [0.94, 5.29, 0.588], [1.777, 7.367, 3.753], [7.31, 8.406, 8.97], [3.628, 10.498, 3.376], [10.521, 6.211, 2.569], [3.919, 8.067, 5.171], [8.297, 0.361, 8.468], [3.4, 6.18, 6.887], [7.582, 2.781, 7.077], [5.644, 6.101, 4.561], [6.472, 8.395, 5.647], [10.272, 9.14, 9.1], [4.7, 3.655, 6.846], [3.632, 2.394, 3.824], [3.304, 0.6, 0.579], [0.623, 1.499, 4.179], [0.514, 7.571, 6.026], [0.899, 3.82, 2.986], [0.83, 10.4, 2.484], [6.131, 10.234, 0.802], [9.051, 4.38, 1.442], [7.671, 3.222, 9.501], [0.399, 2.145, 0.882], [6.407, 1.327, 3.411], [2.419, 3.443, 10.286], [8.907, 8.896, 6.524], [0.52, 4.965, 5.399], [3.122, 5.826, 1.973], [6.573, 1.992, 0.88], [3.949, 10.748, 5.949], [3.228, 5.02, 4.405], [8.635, 6.356, 4.906], [7.022, 9.533, 3.271], [6.512, 0.22, 5.847], [5.38, 7.471, 0.129], [10.365, 2.602, 6.676], [5.592, 4.531, 10.244], [3.012, 5.956, 9.685], [2.183, 2.433, 5.955], [7.899, 5.92, 10.585], [8.845, 0.346, 0.368], [9.175, 6.264, 7.922], [10.781, 7.677, 0.602], [1.339, 10.169, 5.176], [0.122, 1.645, 8.959], [4.922, 2.139, 9.151], [7.581, 6.737, 2.514]], "Sn": [[1.759, 1.539, 10.296], [8.523, 9.761, 9.884], [10.695, 3.231, 4.761], [10.435, 10.557, 4.189], [5.175, 0.93, 10.629], [3.819, 4.807, 0.246], [5.991, 3.582, 8.282], [2.61, 0.907, 4.689], [5.236, 9.668, 4.541], [7.472, 0.4, 1.987], [3.548, 10.217, 7.883], [6.37, 8.212, 1.679], [10.26, 7.807, 7.611], [2.977, 4.325, 6.263], [10.695, 6.598, 4.462], [7.412, 1.996, 5.176], [7.296, 4.011, 0.459], [5.303, 6.836, 6.402], [9.125, 6.683, 1.161], [7.313, 5.097, 3.913], [9.264, 2.659, 8.402], [1.143, 8.722, 10.276], [1.125, 4.983, 9.438]]}}, "run_times": ["melt and quench on the learned potential PET-MAD-S 1.6 (with VASP's single points, to correct its pressure), 4 runs (96 to 104 atoms): 2,608 to 4,445 s each on 16 vCPUs (AMD EPYC, Intel Xeon).", "r²SCAN+rVV10 relaxation in VASP, 6 runs (96 to 104 atoms): 732 to 1,087 s each on 16 vCPUs (AMD EPYC, Intel Xeon).", "r²SCAN response to a field in VASP, 4 runs (96 to 104 atoms): 1,237 to 3,490 s each on 16 vCPUs (AMD EPYC, Intel Xeon).", "r²SCAN+rVV10 force constants in VASP, 4 runs (96 to 104 atoms): 1,018 to 2,093 s each on 16 vCPUs (AMD EPYC, Intel Xeon).", "r²SCAN+rVV10 elastic constants in VASP, 6 runs (96 to 104 atoms): 1,924 to 3,102 s each on 16 vCPUs (AMD EPYC).", "HSE06 levels in VASP, 4 runs (96 to 104 atoms): 255 to 421 s each on 16 vCPUs (AMD EPYC, Intel Xeon).", "r²SCAN optical spectrum in VASP, 4 runs (96 to 104 atoms): 1,505 to 2,245 s each on 16 vCPUs (AMD EPYC, Intel Xeon).", "melt and quench on the learned potential PET-MAD-S 1.6, 2 runs (96 to 104 atoms): 2,945 to 3,373 s each on 16 vCPUs (AMD EPYC)."]}